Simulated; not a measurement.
{"formula": "Fe3O4", "space_group": "P2/m", "property": "effective masses", "method": {"name": "r²SCAN+U without spin–orbit coupling or phonons, as the bare bands' conductivity masses, averaged over each edge's carriers at 300 K", "program": "The DFT code and BoltzTraP2 26.3.1"}, "notes": ["A carrier's mass is the harmonic mean over directions.", "The distance to the next band is the least at one k-point, among the states within 0.1 eV of the edge.", "A density-of-states mass is that of one band with both spins which would hold as many carriers.", "The moments are held in their order, which a real crystal may have lost at 300 K. Another order, even of nearly the same energy, can halve or double a heavy mass.", "These masses can depend strongly on the U, and with the same U two codes differed by a quarter in one of our tests. Real carriers in such a crystal may hop as small polarons, which are left out.", "Coordinates of k are in the reciprocal axes of the conventional cell.", "The remaining notes are on the crystal's structure and ground state.", "A real form can lie above another if it is made at high pressure or temperature. DFT can also misrank two forms, as r²SCAN puts rutile above anatase, and hcp Co above bcc.", "In our tests on oxides, the gap in r²SCAN with a U missed measured ones by 0.5 eV on average, and was about as often too wide as too narrow.", "r²SCAN+U can choose the wrong magnetic order, or give one to a crystal that really has none."], "caution": "Some of these results are doubtful; see the notes after them.", "values": {"electron_mass_mₑ": 3.6, "electron_masses_by_direction_mₑ": {"along b": 1.5, "at 20° from c": 9.3, "at 20° from the normal to the bc plane": 21}, "electron_density_of_states_mass_mₑ": 3.5, "effective_density_of_conduction_states_at_300_K_per_cm3": 1.7e+20, "conduction_bottom_at": "zone-boundary point k = (0.5, 0, 0)", "distance_to_the_next_conduction_band_of_its_spin_eV": 0.0, "distance_to_the_conduction_bottom_of_the_other_spin_eV": 0.58, "hole_mass_mₑ": 3.3, "hole_masses_by_direction_mₑ": {"along b": 2.1, "along a": 2.5, "along c": 40}, "hole_density_of_states_mass_mₑ": 2.4, "effective_density_of_valence_states_at_300_K_per_cm3": 9.4e+19, "valence_top_at": "Γ", "distance_to_the_next_valence_band_of_its_spin_eV": 0.18, "distance_to_the_valence_top_of_the_other_spin_eV": 0.15}, "structure": {"cell": {"a": 5.938, "b": 5.974, "c": 8.565, "beta": 90.14}, "sites": [["Fe", "1a", 0, 0, 0], ["Fe", "1d", 0.5, 0, 0], ["Fe", "1f", 0, 0.5, 0.5], ["Fe", "1h", 0.5, 0.5, 0.5], ["Fe", "2m", 0.2481, 0, 0.6217], ["Fe", "2n", 0.251, 0.5, 0.8782], ["Fe", "4o", 0.2508, 0.251, 0.2511], ["O", "2m", 0.007, 0, 0.2424], ["O", "2m", 0.4846, 0, 0.2568], ["O", "2n", 0.018, 0.5, 0.2669], ["O", "2n", 0.4789, 0.5, 0.2619], ["O", "4o", 0.2385, 0.2542, 0.4917], ["O", "4o", 0.2422, 0.2357, 0.0207]], "relaxed_in": "r²SCAN+U (U = 2.5 eV on Fe)", "starting_structure": "a calculated one from the Materials Project"}, "ground_state": {"method": "r²SCAN+U", "program": "dft", "energy_above_hull_meV_per_atom": 9, "magnetic_order": "ferrimagnetic"}, "notes_on_the_results": {"notes": ["HSE06 puts the conduction bottom at Γ, so the electrons' masses may differ from these.", "HSE06 puts the valence top at zone-boundary point k = (0.5, 0.5, −0.5), so the holes' masses may differ from these.", "The gap of these bands, 0.48 eV, is well under HSE06's, 0.89, but HSE06 can overstate the gaps of such compounds, so either may be the nearer.", "The real crystal may be a metal, without these band edges.", "The remaining notes are on the crystal's structure and ground state.", "The crystal lies 9 meV per atom above another structure of this formula, one from the Materials Project in space group Imma."], "on_the_method": {"known_error": "We have no test on magnets or on bands as narrow as its electrons' and holes', whose masses depend strongly on the functional and the U, and whose real carriers often hop as small polarons."}}, "run_times": {"this_property": ["r²SCAN+U single point with band energies, 7 runs (28 atoms, 140 k-points, spin-polarised): from 99 s (bands at 63 k-points) to 8.0 min (bands at 254 k-points) on 16 vCPUs (AMD EPYC), summing to 26 min.", "BoltzTraP2, band interpolation and Boltzmann transport (28 atoms, 11 bands, 568 irreducible k-points): 7 s on 4 vCPUs (Intel Xeon).", "Together these used 6.8 vCPU-hours."]}}